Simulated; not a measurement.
{"formula": "(H3O)BF4", "space_group": "P-1", "property": "refractive index and optical absorption", "method": {"name": "r²SCAN+rVV10 by independent particles, moved to HSE06's gap, without excitons, local fields, phonons or spin–orbit coupling", "program": "dft", "known_error": "In our tests on three crystals of molecules or rare-gas atoms the refractive index was 6 to 9% too high, partly because their relaxed cells are denser than the measured ones."}, "notes": ["The onsets rest on HSE06's gap, which is too narrow in such crystals, and leave out excitons, which lower a real edge and so take back much of that error, or reverse it. In our two tests, that gap lay 0.3 and 0.4 eV above the measured edge of absorption.", "The remaining notes are on the crystal's structure and ground state.", "In a crystal of molecules, the gap in r²SCAN+rVV10 was typically 35 to 45% narrower than by G₀W₀ in our tests."], "caution": "The crystal's structure or ground state is in some doubt; see the notes after the results.", "structure": {"cell": {"a": 4.369, "b": 5.927, "c": 6.164, "alpha": 79.58, "beta": 80.3, "gamma": 85.17}, "sites": [["H", "2i", 0.0395, 0.3388, 0.2979], ["H", "2i", 0.1356, 0.8092, 0.8395], ["H", "2i", 0.2482, 0.8186, 0.5699], ["B", "2i", 0.4377, 0.7099, 0.2018], ["O", "2i", 0.0674, 0.8047, 0.6935], ["F", "2i", 0.2599, 0.5307, 0.3328], ["F", "2i", 0.2592, 0.8452, 0.0524], ["F", "2i", 0.2916, 0.3776, 0.9091], ["F", "2i", 0.5022, 0.848, 0.3525]], "relaxed_in": "r²SCAN+rVV10", "starting_structure": "a measured one from the Crystallography Open Database"}, "values": {"refractive_index_at_long_wavelengths": 1.37, "electronic_permittivity": 1.88, "refractive_index_at_589_nm": 1.37, "refractive_index_at_589_nm_by_polarisation": {"at 44° from b": 1.35, "at 37° from a": 1.38, "at 13° from c": 1.39}, "birefringence_at_long_wavelengths": 0.043, "birefringence_at_589_nm": 0.043, "abbe_number": 150, "onset_of_direct_absorption_at_1_per_μm_eV": 10.91, "onset_above_band_gap_eV": 0.51, "onset_of_direct_absorption_at_10_per_μm_eV": 11.41, "direct_absorption_at_589_nm_per_μm": 0, "efficiency_of_an_ideal_solar_cell_0.5_μm_thick_by_direct_absorption_percent": 0.0}, "ground_state": {"method": "r²SCAN+rVV10", "program": "dft", "energy_above_hull_meV_per_atom": 0, "magnetic_order": "none"}, "notes_on_the_results": {"notes": ["Every transition is moved up by 1.62 eV, which makes the least direct gap 10.46 eV, as in HSE06. The band gap in HSE06 is 10.40 eV, and without phonons nothing is absorbed between the two.", "The transition across r²SCAN+rVV10's least direct gap, at Γ, is weak: its Kane energy 2|p|²/m is 0.31 eV, as a mean over polarisations. The first transition at that point whose mean Kane energy is 1 eV or more lies 0.62 eV higher.", "Direct absorption that is under 1 per μm, but can still matter in a thick piece, begins at the least direct gap of 10.46 eV.", "Some polarisation reaches 1 per μm at 10.57 eV, and at 11.17 eV all of them do, a spread of 0.59 eV. The first polarisation lies at 45° from b and the last at 44° from a, 81° apart.", "Up to 17 eV, the mean ε₂, smoothed by 0.1 eV, has a peak of 1.5 at 15.6 eV.", "The remaining notes are on the crystal's structure and ground state.", "Its volume ends 13% smaller and its cell's a ends 8% shorter than in the measured structure from which it began. The calculation leaves out thermal and zero-point expansion."]}, "run_times": {"this_property": ["HSE06 single point with band energies (18 atoms, 40 k-points, bands at 6 k-points): 11 s on 16 vCPUs (AMD EPYC).", "r²SCAN+rVV10 single point with independent-particle optics (18 atoms, 112 k-points, 90 bands, k·p interpolation between the k-points): 17 s on 16 vCPUs (AMD EPYC).", "r²SCAN+rVV10 single point with independent-particle optics (18 atoms, 112 k-points, 1 k-point for the optics, 37 empty bands): 10 s on 16 vCPUs (AMD EPYC).", "Together these used 10 vCPU-minutes."]}}